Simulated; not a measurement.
{"formula": "BaSrO2", "space_group": "P4/mmm", "property": "band gap under pressure", "method": {"name": "r²SCAN, from cells of slightly less and more volume with the shape and atoms relaxed, at 0 K", "program": "dft", "known_error": "In our tests of r²SCAN on nine mostly stiff crystals without moments, the gap's dE/d ln V was on average 1.0 eV from the measured one and its dE/dP 7 meV per GPa, though a soft crystal's error per GPa can be many times that."}, "notes": ["The remaining notes are on the crystal's structure and ground state.", "The gap in r²SCAN is typically 20 to 30% too narrow, by our tests."], "caution": "The crystal's structure or ground state is in some doubt; see the notes after the results.", "structure": {"cell": {"a": 3.8, "c": 5.368}, "sites": [["Ba", "1a", 0, 0, 0], ["Sr", "1d", 0.5, 0.5, 0.5], ["O", "1b", 0, 0, 0.5], ["O", "1c", 0.5, 0.5, 0]], "relaxed_in": "r²SCAN", "starting_structure": "a calculated one from the Materials Project"}, "values": {"gap_slope_with_pressure_meV_per_GPa": -39.2, "gap_slope_with_log_volume_eV": 3.25, "least_direct_gap_slope_with_log_volume_eV": 3.27, "hydrostatic_bulk_modulus_GPa": 82.9}, "ground_state": {"method": "r²SCAN", "program": "dft", "energy_above_hull_meV_per_atom": 52, "band_gap_eV": 2.62, "magnetic_order": "none"}, "notes_on_the_results": {"notes": ["With 2% less and more volume (steps of 0.02 in ln V), and the shape and atoms relaxed, the pressure changes by +1.73 and −1.58 GPa, which is a bulk modulus of 82.9 GPa. Each 1% of volume changes a by 0.33% and c by 0.33%.", "The r²SCAN gap changes by −67 meV when squeezed and by +62 meV when stretched, so dE/d ln V is 3.25 eV and dE/dP is −39.2 meV per GPa.", "The least direct gap changes by −68 meV when squeezed and by +63 meV when stretched, so its dE/d ln V is 3.27 eV and its dE/dP is −39.4 meV per GPa.", "The remaining notes are on the crystal's structure and ground state.", "Another structure of this formula, one from the Materials Project in space group R-3m, lies 29 meV per atom below the crystal."]}, "run_times": {"this_property": ["r²SCAN relaxation in a fixed cell, 5 runs (4 atoms, 490 k-points, 1 step): 7 to 8 s each on 4 vCPUs (AMD EPYC), summing to 38 s.", "r²SCAN single point with band energies, 3 runs (4 atoms, 108 k-points): from 5 s to 6 s (both of those: bands at 40 k-points) on 4 vCPUs (AMD EPYC), summing to 16 s.", "Together these used 3.6 vCPU-minutes."]}}